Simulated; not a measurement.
{"formula": "V3Mn2Al", "space_group": "P4mm", "property": "optical response and colour of a metal", "method": {"name": "r²SCAN", "program": "dft", "known_error": "In our tests on 21 metals, its reflectance near 633 nm missed the measured one by 4 percentage points in the median, but by 19 to 28 in copper, TiN and AuAl₂, and in an earlier test by 38 in VN."}, "notes": ["The spectrum is that of independent particles, without local fields or spin–orbit coupling. The free electrons' damping isn't calculated, but taken as 0.1 eV. The transitions between bands are smeared by 0.1 eV, and their lifetimes, which would smooth peaks and dips, are left out.", "A reflectance is a flat surface's at normal incidence, and the colour is that of its mirror reflection in daylight. They and ε are means over polarisations. The film is free-standing and has that mean ε, and the sunlight is AM1.5G. The sphere is far smaller than the wavelength, and a value for a range is a mean over photon energy. The dip is the lowest clear local minimum from 390 to 750 nm, and its place is only rough.", "These are the figures of the magnetic order that is given, and can change much with that order. The plasma energy and colour can be far off if the moments are false.", "The lowest plasmon is taken as the first energy at which ε₁ rises through zero with an ε₂ under 2, or under 5 if that zero is sharp. The strongest peak of energy loss can lie far higher. Over 8 eV ε₁ often grazes zero, so the plasmon can be many eV wide, and another zero could have counted. Its energy hasn't been tested against measurement.", "The remaining notes are on the crystal's structure and ground state.", "r²SCAN can give a metal moments that are too large, or that the real one lacks, and can choose the wrong order.", "r²SCAN's large moments on V made several metals' volumes over 5% too large in our tests."], "values": {"unscreened_plasma_energy_of_free_electrons_eV": 3.29, "least_unscreened_plasma_energy_over_polarisations_eV": 1.8, "polarisation_of_plasmon_and_onset": "across c", "lowest_plasmon_eV": 16.7, "interband_onset_eV": null, "reflectance_percent": {"450 nm": 54, "550 nm": 52, "633 nm": 52, "650 nm": 52}, "permittivity_at_633_nm": {"ε1": 8.0, "ε2": 23}, "dip_in_reflectance": {"wavelength_nm": 620, "reflectance_percent": 52}, "interband_ε2": {"0.5 eV": 45, "0.75 eV": 42, "1 eV": 29, "1.25 eV": 26, "1.5 eV": 27, "2 eV": 23, "3 eV": 24, "5 eV": 9.2}, "colour_CIELAB": {"L*": 77, "a*": 0, "b*": -2, "C*": 2}, "sunlight_absorbed_by_an_opaque_piece_percent": 44, "daylight_through_a_10_nm_film_percent": 19, "width_of_hyperbolic_range_eV": 0.0, "absorption_of_a_small_sphere_in_water_um2_per_um3": {"400 to 700 nm": 9.6, "700 to 1350 nm": 4.6}, "mean_interband_ε2_from_800_to_2500_nm": 33}, "structure": {"cell": {"a": 3.009, "c": 8.941}, "sites": [["V", "1a", 0, 0, 0], ["V", "1a", 0, 0, 0.3219], ["V", "1b", 0.5, 0.5, 0.4929], ["Mn", "1a", 0, 0, 0.6462], ["Mn", "1b", 0.5, 0.5, 0.1555], ["Al", "1b", 0.5, 0.5, 0.8186]], "relaxed_in": "r²SCAN", "starting_structure": "a calculated one from the Open Quantum Materials Database"}, "ground_state": {"method": "r²SCAN", "program": "dft", "energy_above_hull_meV_per_atom": 82, "magnetic_order": "ferrimagnetic"}, "notes_on_the_results": {"notes": ["The free electrons' plasma energy is 3.29 eV (3.8 across c and 1.8 along c). The plasmon is given for light polarised across c, where the crystal conducts best. That polarisation's ε₁ first rises through zero at 1.13 eV, but with an ε₂ of 23 that is too damped to count as a plasmon. The lowest zero that is sharp, or has little loss, is the plasmon at 16.70 eV.", "For light polarised across c, the ε₂ of the transitions between bands is already over 1 at 0.3 eV, the lowest energy that is looked at, so no onset is given. A clear window, in which it stays under 1 just above the plasmon, is looked for only where the plasmon lies under 5 eV.", "At 633 nm, depending on the polarisation, it reflects 51% across c and 54% along c, a contrast of 4 points by the unrounded values.", "The absorption of a small sphere of it in water has no strong, clear peak between 0.5 and 5 eV, but rises to 56 μm² per μm³ by 5 eV. The sphere's plasmon needs ε₁ near −3.5 and a small ε₂.", "From 0.3 eV, the lowest energy that is looked at, to 1.12 eV, ε₁ is negative for one polarisation and positive for another. But to count as hyperbolic it has to be larger in size than ε₂ in both, and no such range is 0.05 eV wide. Within that stretch it comes nearest at 0.40 eV, where ε is −62 + 81i across c and 29 + 37i along c."]}, "run_times": {"this_property": ["r²SCAN single point with independent-particle optics (6 atoms, 1,024 k-points, 90 bands, k·p interpolation between the k-points, spin-polarised): 2.4 min on 4 vCPUs (AMD EPYC)."]}}